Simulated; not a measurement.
{"formula": "AuGaSe2", "space_group": "I-42m", "property": "Mössbauer parameters", "of": {"nucleus": "197Au"}, "method": {"name": "r²SCAN+rVV10", "program": "dft", "known_error": "Those of linear gold(I) were 11 to 38% too small, and those of square-planar gold(III) up to 1.9 mm/s off, most of all where the measured one is near zero."}, "notes": ["Spin–orbit coupling is left out, which can move the gradients at and beside Au. In our tests it moved some heavy elements' by next to nothing, and Bi's in Bi₂Se₃ by over half.", "The line was fitted to shifts from −1.47 to +2.45 mm/s, so one outside that range may be further off.", "The remaining notes are on the crystal's structure and ground state.", "The gap in r²SCAN+rVV10 is typically 20 to 30% too narrow, by our tests."], "values": {"sites": {"Au": {"isomer_shift_mm_per_s": null, "quadrupole_splitting_mm_per_s": -5.6, "Vzz_1e21_V_per_m2": -50.3, "asymmetry": 0.55, "Vzz_axis": "at right angles to c (towards a neighbouring Se)"}}}, "structure": {"cell": {"a": 5.609, "c": 13.138}, "sites": [["Au", "4e", 0, 0, 0.1064], ["Ga", "4d", 0, 0.5, 0.25], ["Se", "8i", 0.2023, 0.2023, 0.3616]], "relaxed_in": "r²SCAN+rVV10", "starting_structure": "a calculated one from the Open Quantum Materials Database"}, "ground_state": {"method": "r²SCAN+rVV10", "program": "dft", "energy_above_hull_meV_per_atom": 84, "magnetic_order": "none"}, "notes_on_the_results": {"notes": ["The parameters are for atoms at rest. Velocities are for the γ ray of 77.3 keV. The splitting has the sign of eQVzz, for the ground level's tabulated quadrupole moment Q of +547 mb (Stone, IAEA, INDC(NDS)-0833, 2021).", "At Au the isomer shift comes out as +2.54 mm/s.", "By Löwdin's projections in the DFT code, Au's d orbitals hold 9.71 electrons, and dxy + dx²−y² − (dxz + dyz)/2 − dz² is +0.19, with z along the axis of Vzz. These counts move charge from anions to cations, so they compare only between sites with like neighbours, and to about 0.03 electron. A positive imbalance makes Vzz more positive, but uneven p orbitals, which aren't counted, often outweigh it.", "The isomer shift is against a source in Pt, from the density at the nucleus by a straight line that is fitted to the measured shifts of 12 sites. It misses those by nearly a fifth of their range, so the shift isn't given as a value."]}, "run_times": {"this_property": ["r²SCAN+rVV10 single point with electric field gradients (8 atoms, 200 k-points): 12 s on 4 vCPUs (Intel Xeon).", "r²SCAN+rVV10 single point (8 atoms, 200 k-points): 23 s on 4 vCPUs (AMD EPYC).", "Together these used 2.3 vCPU-minutes."]}}